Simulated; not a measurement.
{"property": "core-level binding energies and their shifts (XPS)", "surface": "amorphous SiO₂ with 4.1 OH per nm²", "species": "Ru(C6H6)(chd) ((benzene)(1,3-cyclohexadiene)ruthenium), adsorbed whole. No atom of it is within bonding distance of the surface, and it has no ordinary hydrogen bond.", "structure_from": "r²SCAN+rVV10 in our DFT code relaxed it, after a search with a learned potential. It's the lowest structure found in which the adsorbate stays whole, and its reactions, which may lead lower, weren't searched for. In that functional it lies at -1.07 eV from the clean slab and the free adsorbate.", "series": ["Core levels after adsorption of compounds of Ru on amorphous SiO₂ with 4.1 OH per nm², changing the ligands", "Core levels after adsorption of Ru(C6H6)(chd) on hydroxylated amorphous oxides, changing the oxide", "Core levels after adsorption of Ru(C6H6)(chd) on the metals, nitrides and oxides that meet in selective deposition, changing the surface", "Core levels after adsorption of Ru(C6H6)(chd) on amorphous SiO₂, changing how the surface is ended"], "slab": "The slab was cut from a glass that the learned potential PET-MAD-S 1.6 quenched from the melt, and that r²SCAN+rVV10 relaxed to zero stress. Its lower part is held, and the cut bonds there are capped with H or OH. That potential chose which silanols to condense, and annealed the top, and r²SCAN+rVV10 then chose among several forms. Here its cell has 60 O, 29 Si, 26 H, Ru and 12 C in all, on 1.45 nm², which makes 0.69 of the added species per nm². This is one patch of 1.5 nm² of one glass, whose sites differ from each other and from other patches'. It has strained small rings, and hollows about 5 Å deep. The clean face is metastable, as a rearranged form of a slab of 101 atoms lies about 1.6 eV lower in r²SCAN+rVV10.", "definition": "A binding energy is the energy that takes one electron out of that atom's core shell, with the other electrons relaxed and the nuclei held, as in the main line of an X-ray photoelectron spectrum (XPS). It counts from the clean face's vacuum level, with the substrate's own lines held where they are on the clean face, as spectra are aligned in practice. A measured spectrum counts from the sample's Fermi level, and so lies several eV lower, so it's the distances between the lines here, the substrate's included, that compare with one. A shift is this line less the other, so that a positive one is a higher binding energy. Its initial-state part is the change in the depth of the shell's Kohn–Sham level without a hole, and its final-state part is the rest, which is negative where the hole is better screened. Satellites, multiplets and vibrations are left out.", "method": "Plane-wave PAW DFT in VASP 6.6.1, in r²SCAN, HSE06 and PBEsol, all on that one structure, with a cutoff of 450 eV, real-space projectors, Gaussian smearing of 0.05 eV, the Γ point, and the Coulomb kernel cut off across the vacuum. The PAW files are O, Si_GW, H, Ru and C. Each energy is the difference of two self-consistent total energies, with and without the hole (ΔSCF). The hole is spherical and has no spin, and the rest of the core is frozen. The runs have no spin. The electron leaves the slab. Our own classical correction turns the thin slab, with a hole in every cell, into a thick solid with one hole. It treats the hole as a charge in a layered dielectric (after Komsa and Pasquarello, Phys. Rev. Lett. 110, 095505, 2013), whose permittivity is the slab's own answer to a field in r²SCAN. With a hole the bands' fillings are held, with few or no empty bands, so VASP's warnings of too few bands and of their order are expected. The energy is minimised until a step gains under 3 meV, or for at most 16 steps (twice, if those still gain over 30), in PBEsol from the ground state's orbitals, and then in each other functional from the last one's. That aims at the state which grows out of the ground state, though where the hole pulls an empty level down, electrons can drift into it. Charges are Bader's, from critic2, and count the hole's own. They're only a rough guide to a shift, since a hole makes its atom's basin swell, and the border between two atoms of one element moves easily. So a species' gain of Bader electrons overstates what the hole draws from the slab, most of all where its atom is bonded to the surface. A bond here is a distance within about 0.4 Å of the sum of two covalent radii.", "scale": "The calculation gives only differences, so each functional is made to match one measured line of each element, which no shift depends on: Ru 3d5/2 at 280 eV from the Fermi level in ruthenium (as given by the X-Ray Data Booklet), with HSE06 made to match r²SCAN on RuCp2 gas instead; C 1s at 290.84 eV in CH4 gas (as given by Wang and Chong, 2025); O 1s at 539.9 eV in H2O gas (as given by Ozaki et al., 2016); Si 2p3/2 at 107.1 eV in SiH4 gas (our estimate from the 107.3 eV that Ozaki et al., 2016 give for Si 2p, which we take for the doublet's centre). ", "known_errors": "Our lab check was on OH, water and small molecules on oxides, half of them on TiO₂. r²SCAN missed 14 measured shifts between two lines of one element in one sample by 0.30 eV on average, or 11% of their mean size (HSE06 by 0.31 eV and PBEsol by 0.29 eV), and by 1.1 at most, and had the right sign in 14 of the 14 of 0.2 eV or more. It missed 4 distances between lines of unlike elements by 0.34 eV on average, or 0.16% (HSE06 by 0.26 eV and PBEsol by 0.53 eV), and by 0.5 at most. That met our own marks. It had no case like this one, with such a species on this sort of substrate, so these values' errors may be larger. A transition metal's own line in a compound is less sure: r²SCAN missed 6 measured shifts of Ti, Cr, Fe and Co between gases by 0.45 eV on average, or 18% (HSE06 by 0.30 eV). The scale of Ru is set in a metallic crystal, and carries over to other materials less well. On such scales r²SCAN's binding energies of gases were off from measurements by -0.1 to +0.1 eV for Sn, -1.2 to -0.3 eV for Ti, -1.1 to -0.3 eV for Cr, +0.3 to +0.4 eV for Fe and +0.2 to +0.9 eV for Co (at most 0.3%), and no other element was tested. A distance between such a line and another element's has that error too, and shifts between like compounds should be surer. On the molecules by which we chose the PAW files, r²SCAN's shifts differed on average from those of all-electron PySCF, whose whole core relaxes, by 0.34 eV for Ru (5%; 3 molecules; 0.07 eV in the final-state part alone), 0.05 eV for C (1%; 10 molecules; 0.03 eV in the final-state part alone), 0.03 eV for O (2%; 8 molecules; 0.05 eV in the final-state part alone) and 0.18 eV for Si (7%; 6 molecules; 0.11 eV in the final-state part alone). In tests on a few insulators and semiconductors, a line moved by 0.03 eV on average and 0.16 at most with the holes twice as far apart, at the same coverage (21 holes, in PBEsol); by 0.03 eV on average and 0.10 at most with a thicker slab (9 holes, in PBEsol); by 0.01 eV on average and 0.08 at most with a finer k-mesh (15 holes, in PBEsol); by 0.03 eV on average and 0.13 at most with a cutoff of 600 eV and exact projectors (9 holes, in r²SCAN). Between our thin slabs of one compound, the distance of the substrate's own lines from each other varies by up to about 0.4 eV (0.7 in SrTiO₃). No shift of a surface species from a free molecule was checked against measurements, and such a one also has the error of the face's vacuum level. The lines are for this coverage, and include the field of the species in the other cells. In three PBEsol tests outside metals, a quarter of the coverage moved a line by 0.14 to 0.37 eV, or 14 to 27% of the species' change to the vacuum level. A line also depends on its structure: bonds 0.02 Å shorter moved one molecule's Hf 4f by 0.22 eV.", "substrate": {"about": "Its own lines are of a hole on one atom near the clean slab's middle, which is only 5 Å under its outermost atoms, moved by their initial-state shifts to the mean of that element's atoms there.", "binding_energy_eV": {"Si 2p3/2": {"r²SCAN": 108.86, "HSE06": 108.91, "PBEsol": 108.59}, "O 1s": {"r²SCAN": 538.2, "HSE06": 538.17, "PBEsol": 538.16}}, "standard_deviation_of_those_atoms'_levels_in_r²SCAN_eV": {"Si": 0.18, "O": 0.16}, "electronic_permittivity_in_the_slab's_middle_in_r²SCAN": 2.3, "change_of_the_vacuum_level_from_the_clean_face's_in_r²SCAN_eV": -0.22}, "lines": [{"line": "Ru 3d5/2", "atom": "Ru1", "which_is": "Ru in Ru(C6H6)(chd) (which has no bond to the surface), bonded to 10 C", "atoms_like_it_with_itself": 1, "bond_lengths_ang": {"C": "2.11 to 2.26"}, "height_over_the_clean_face's_outermost_heavy_atom_ang": 1.4, "binding_energy_eV": {"r²SCAN": 285.54, "HSE06": 285.45, "PBEsol": 285.5}, "shifts": [{"from": "free Ru(C6H6)(chd)'s Ru bonded to 10 C", "eV": {"r²SCAN": 0.2, "HSE06": 0.19, "PBEsol": 0.16}, "initial-state_part_in_r²SCAN_eV": 0.81, "final-state_part_in_r²SCAN_eV": -0.61}], "in_r²SCAN": {"bader_charge_without_and_with_the_hole_e": [0.55, 0.28], "species'_gain_of_bader_electrons_with_the_hole": 0.07, "correction_for_the_hole's_images_already_included_eV": 2.5}}, {"line": "C 1s", "atom": "C2", "which_is": "C in Ru(C6H6)(chd) (which has no bond to the surface), bonded to H, 2 C and Ru", "atoms_like_it_with_itself": 4, "bond_lengths_ang": {"H": [1.09], "C": [1.43, 1.52], "Ru": [2.18]}, "height_over_the_clean_face's_outermost_heavy_atom_ang": 2.4, "binding_energy_eV": {"r²SCAN": 289.27, "HSE06": 289.24, "PBEsol": 289.47}, "shifts": [{"from": "free Ru(C6H6)(chd)'s C bonded to H, 2 C and Ru (the one at 289.13 eV in r²SCAN, 1.43, 1.52 and 2.16 Å from its heavy neighbours)", "eV": {"r²SCAN": 0.14, "HSE06": 0.13, "PBEsol": 0.11}, "initial-state_part_in_r²SCAN_eV": 0.72, "final-state_part_in_r²SCAN_eV": -0.58}], "in_r²SCAN": {"bader_charge_without_and_with_the_hole_e": [-0.2, -1.16], "species'_gain_of_bader_electrons_with_the_hole": 0.06, "range_of_the_like_atoms'_initial-state_shifts_from_this_one_eV": [-0.01, 0.34], "correction_for_the_hole's_images_already_included_eV": 2.53}}, {"line": "C 1s", "atom": "C3", "which_is": "C in Ru(C6H6)(chd) (which has no bond to the surface), bonded to H, 2 C and Ru", "atoms_like_it_with_itself": 6, "bond_lengths_ang": {"H": [1.08], "C": [1.42, 1.42], "Ru": [2.22]}, "height_over_the_clean_face's_outermost_heavy_atom_ang": -0.8, "binding_energy_eV": {"r²SCAN": 290.15, "HSE06": 290.24, "PBEsol": 290.19}, "shifts": [{"from": "free Ru(C6H6)(chd)'s C bonded to H, 2 C and Ru (the mean of 6 such atoms, at 290.33 eV in r²SCAN, which lie from 290.23 to 290.40)", "eV": {"r²SCAN": -0.18, "HSE06": -0.21, "PBEsol": -0.22}, "initial-state_part_in_r²SCAN_eV": 0.55, "final-state_part_in_r²SCAN_eV": -0.73}], "in_r²SCAN": {"bader_charge_without_and_with_the_hole_e": [-0.12, -1.26], "species'_gain_of_bader_electrons_with_the_hole": 0.07, "range_of_the_like_atoms'_initial-state_shifts_from_this_one_eV": [-0.02, 0.18], "correction_for_the_hole's_images_already_included_eV": 2.42}}, {"line": "C 1s", "atom": "C4", "which_is": "C in Ru(C6H6)(chd) (which has no bond to the surface), bonded to 2 H and 2 C", "atoms_like_it_with_itself": 2, "bond_lengths_ang": {"H": [1.09, 1.1], "C": [1.53, 1.53]}, "height_over_the_clean_face's_outermost_heavy_atom_ang": 2.6, "binding_energy_eV": {"r²SCAN": 289.74, "HSE06": 289.71, "PBEsol": 289.82}, "shifts": [{"from": "free Ru(C6H6)(chd)'s C bonded to 2 H and 2 C", "eV": {"r²SCAN": 0.01, "HSE06": 0.0, "PBEsol": -0.02}, "initial-state_part_in_r²SCAN_eV": 0.58, "final-state_part_in_r²SCAN_eV": -0.57}], "in_r²SCAN": {"bader_charge_without_and_with_the_hole_e": [0.14, -1.04], "species'_gain_of_bader_electrons_with_the_hole": 0.05, "range_of_the_like_atoms'_initial-state_shifts_from_this_one_eV": [0.0, 0.1], "correction_for_the_hole's_images_already_included_eV": 2.56}}], "agreement_of_the_functionals": {"shifts_whose_sign_they_agree_on": 3, "shifts_whose_sign_they_disagree_on": 0, "other_shifts_within_0.1_eV_of_zero_in_one_or_more": 1, "their_mean_span": "0.03 eV, or 26% of the shifts' mean size"}, "structure": {"about": "In Å, with z along the outward normal. The atoms with lines are numbered, and the rest of the species and the slab's nearest atoms follow.", "cell_ang": [[12.048, 0.0, 0.0], [-0.184, 12.041, 0.0], [0.0, 0.0, 25.0]], "atoms": ["Ru1 0.00 0.00 0.00", "C2 -1.61 -1.08 1.00", "C3 0.10 -0.16 -2.21", "C4 -2.68 1.16 1.23", "C 2.20 -0.17 -0.30", "C 1.78 1.05 -0.88", "C 0.72 1.05 -1.82", "C 0.57 -1.38 -1.65", "C 1.63 -1.39 -0.73", "H 2.99 -0.16 0.44", "H 2.22 1.99 -0.57", "H 0.39 1.99 -2.23", "H -0.72 -0.16 -2.92", "H 0.08 -2.31 -1.91", "H 1.96 -2.32 -0.29", "C -2.93 -0.33 0.96", "C -1.20 1.47 1.11", "C -0.32 0.71 1.96", "C -0.58 -0.69 1.92", "H -3.63 -0.75 1.69", "H -3.40 -0.46 -0.02", "H -3.27 1.79 0.56", "H -3.00 1.41 2.25", "H -0.95 2.53 0.99", "H 0.50 1.13 2.53", "H 0.05 -1.39 2.45", "H -1.69 -2.15 0.83", "H -2.09 -1.65 -1.29", "H -1.74 1.67 -1.21", "O -2.32 -2.45 -1.78", "H -4.28 1.72 -1.66", "O -2.45 2.06 -1.76", "O 0.42 4.01 -3.87", "O 0.17 1.42 -4.96", "O -2.86 -1.33 -4.14", "O 0.39 -1.26 -5.34", "Si -0.37 2.96 -4.84", "O 1.41 -3.59 -4.28", "Si -0.24 0.14 -5.91", "O -1.35 4.52 -2.11", "Si -2.36 3.38 -2.70", "O -1.86 2.96 -4.22", "O -5.20 1.90 -1.94", "H -6.06 0.54 -1.47", "O -6.36 -0.38 -1.36", "O -1.86 0.11 -6.00", "O 3.21 -4.53 -2.61", "Si -3.29 -2.47 -3.06", "O -4.83 -2.16 -2.71", "Si -0.38 5.27 -3.18", "Si 0.46 -2.89 -5.41"]}, "run_times": ["the ground state of a slab in VASP, in PBEsol and then r²SCAN and then HSE06, with its answer to a field (128 atoms): 547 s on 16 vCPUs (AMD EPYC).", "a core hole of a slab in VASP, in PBEsol and then r²SCAN and then HSE06, 4 runs (128 atoms): 666 to 851 s each on 16 vCPUs (AMD EPYC, Intel Xeon)."]}